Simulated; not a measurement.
{"formula": "Zn2InTaN4", "space_group": "Pmn2_1", "property": "relaxed structure and formation energy", "method": {"name": "r²SCAN", "program": "dft", "known_error": "On compounds other than oxides and halides in our tests, it missed measured formation enthalpies by 0.06 eV per atom and volumes by 1.6% on average. Its competing phases and elements may have used any of our builds. Put on one zero, their energies agreed within 0.13 meV per atom in nine of ten, but about one magnetic run in fifty ended in another state."}, "notes": ["A learned potential took the relaxation's first steps, and DFT finished it. No distortion of lower symmetry was looked for, except any that an order of spins or orbitals brings, so the crystal may be unstable against one.", "The values with spin–orbit coupling rest on a further run, with no atom moved. All the others leave it out.", "The hull is built from a list of measured and predicted phases of these elements, in the same method. Most of those were relaxed by a learned potential and then loosely by DFT, which in a few left the potential's cell as it was.", "In our tests the cohesive energies of 22 transition metals missed by 0.4 eV per atom on average, and a compound carries its elements' errors in proportion.", "A label such as N1 counts that element's sites, in the structure's order.", "Our list of phases has no other structure of this formula, so none was compared.", "The gap in r²SCAN is typically 20 to 30% too narrow, by our tests."], "values": {"formation_energy_eV_per_atom": -0.551, "energy_above_hull_meV_per_atom": 0, "cohesive_energy_eV_per_atom": 4.61, "band_gap_eV": 2.14, "gap_is_direct": false, "least_direct_gap_eV": 2.31, "density_g_per_cm3": 7.56, "volume_Å3_per_atom": 13.24, "magnetic_order": "none", "formation_energy_with_spin_orbit_eV_per_atom": -0.55, "band_gap_with_spin_orbit_eV": 2.14, "least_direct_gap_with_spin_orbit_eV": 2.31, "dimensions_of_bonding": 3, "is_polar": true, "nearest_neighbours_Å": {"Ta–N": 1.94, "Zn–N": 2.03, "In–N": 2.14}, "neighbours": {"Zn": "4 N at 2.03 to 2.07 Å [ZnN₄ tetrahedron]", "In": "4 N (2 at 2.14 and 2 at 2.17 Å), 8 Zn (2 at 3.32, 4 at 3.33 and 2 at 3.37 Å) and 4 Ta (1 at 3.36, 1 at 3.38 and 2 at 3.39 Å) [InN₄ tetrahedron, angles 107 to 115°]", "Ta": "4 N (1 at 1.94 and 3 at 1.95 Å), 8 Zn at 3.30 to 3.39 Å and 4 In (1 at 3.36, 1 at 3.38 and 2 at 3.39 Å) [TaN₄ tetrahedron]", "N1": "1 Ta at 1.95 Å, 2 Zn at 2.07 Å and 1 In at 2.17 Å", "N2": "1 Ta at 1.94 Å, 2 Zn at 2.06 Å and 1 In at 2.17 Å", "N3": "1 Ta at 1.95 Å, 2 Zn at 2.03 and 2.05 Å and 1 In at 2.14 Å"}, "shortest_distances_of_other_pairs_Å": {"Zn–Zn": 3.33}, "lowest_mixture_of_other_formulas": [{"formula": "Zn2TaN3", "space_group": "Cmc2_1", "share_of_atoms": 0.75, "formation_energy_eV_per_atom": -0.689, "structure_is_from": "the Materials Project"}, {"formula": "InN", "space_group": "P6_3mc", "share_of_atoms": 0.25, "formation_energy_eV_per_atom": -0.1, "structure_is_from": "the Materials Project"}], "energy_above_that_mixture_meV_per_atom": -9}, "structure": {"cell": {"a": 6.777, "b": 5.769, "c": 5.419}, "sites": [["Zn", "4b", 0.249, 0.1678, 0], ["In", "2a", 0, 0.3282, 0.4992], ["Ta", "2a", 0, 0.6768, 0.0015], ["N", "2a", 0, 0.3522, 0.8986], ["N", "2a", 0, 0.6815, 0.3596], ["N", "4b", 0.2342, 0.8355, 0.8777]], "relaxed_in": "r²SCAN", "before_relaxation": {"source": "a calculated one from the Alexandria database", "space_group": "Pmn2_1", "cell": {"a": 6.834, "b": 5.834, "c": 5.489}, "sites": [["Zn", "4b", 0.2493, 0.1678, 0], ["In", "2a", 0, 0.3296, 0.4988], ["Ta", "2a", 0, 0.6762, 0.0008], ["N", "2a", 0, 0.3529, 0.8972], ["N", "2a", 0, 0.6813, 0.3571], ["N", "4b", 0.2339, 0.8349, 0.8773]]}}, "notes_on_the_results": {"notes": ["Through its 4 N, Zn shares corners with 4 Zn (Zn–N–Zn 109 to 112°), 4 In and 4 Ta. Through its 4 N, In shares corners with 8 Zn and 4 Ta. Through its 4 N, Ta shares corners with 8 Zn and 4 In.", "The formation energy is relative to hcp Zn, tetragonal In, bcc Ta and N₂ molecules.", "No moments survive from a start with parallel spins.", "The band gap is indirect, from the zone-boundary point k = (0, 0.5, 0) to Γ. The least direct gap lies at Γ. Here k is in the reciprocal axes of the conventional cell."]}, "run_times": {"relaxation_and_ground_state": ["The learned potential PET-MAD, first guess at the structure, which DFT may not use (16 atoms): 12 s on 4 vCPUs (AMD EPYC).", "r²SCAN single point, 3 runs (16 atoms): from 10 s (36 k-points) to 32 s (200 k-points) on 4 vCPUs (AMD EPYC), summing to 62 s.", "r²SCAN relaxation (16 atoms, 48 k-points, 5 steps): 16 s on 4 vCPUs (AMD EPYC).", "r²SCAN single point with band energies (16 atoms, 48 k-points, bands at 75 k-points): 17 s on 16 vCPUs (AMD EPYC).", "r²SCAN single point with band energies (16 atoms, 48 k-points, bands at 8 k-points): 14 s on 4 vCPUs (AMD EPYC).", "r²SCAN+SOC single point with band energies (16 atoms, 36 k-points, bands at 12 k-points): 17 s on 16 vCPUs (AMD EPYC).", "Together these used 16 vCPU-minutes."]}}